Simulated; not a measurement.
{"formula": "NiRu2Pt", "space_group": "Pmma", "property": "electric field gradients and quadrupole couplings", "method": {"name": "r²SCAN", "program": "our DFT code", "known_error": "These runs use our DFT code's usual PAW data, as the ground state did."}, "notes": ["The gradients are for atoms at rest. Vzz is the tensor's principal value of largest size. A coupling is the size of eQVzz/h, for the isotope's tabulated quadrupole moment Q (Stone, IAEA, INDC(NDS)-0833, 2021). A site's number counts its element's sites in the structure's order.", "Spin–orbit coupling is left out, which can move the gradients at and beside Pt. In our tests it moved some heavy elements' by next to nothing, and Bi's in Bi₂Se₃ by over half.", "We haven't compared a gradient at Pt with measurement, so the known error doesn't cover it.", "The gradients are those of the magnetic state, whose order, uneven filling of the orbitals or slight distortion can give a site a gradient or an asymmetry that the structure's symmetry forbids. Where it makes a site's atoms differ, the largest is given. An NQR line leaves out the hyperfine field of that order, which would split it."], "caution": "Some of these results are doubtful; see the notes after them.", "values": {"sites": {"Ni": {"Vzz_1e21_V_per_m2": -0.66, "asymmetry": 0.53, "isotope": "61Ni", "quadrupole_coupling_size_MHz": 2.58, "highest_NQR_line_MHz": 1.35}, "Ru1": {"Vzz_1e21_V_per_m2": 1.09, "asymmetry": 0.55, "isotope": "101Ru", "quadrupole_coupling_size_MHz": 12.1, "highest_NQR_line_MHz": 3.46}, "Ru2": {"Vzz_1e21_V_per_m2": 0.97, "asymmetry": 0.83, "isotope": "101Ru", "quadrupole_coupling_size_MHz": 10.8, "highest_NQR_line_MHz": 2.95}, "Pt": {"Vzz_1e21_V_per_m2": 3.67, "asymmetry": 0.05, "Vzz_axis": "along b"}}}, "structure": {"cell": {"a": 3.764, "b": 3.724, "c": 7.602}, "sites": [["Ni", "2e", 0.25, 0, 0.1284], ["Ru", "2e", 0.25, 0, 0.6179], ["Ru", "2f", 0.25, 0.5, 0.3807], ["Pt", "2f", 0.25, 0.5, 0.8741]], "relaxed_in": "r²SCAN", "starting_structure": "a calculated one from the Alexandria database"}, "ground_state": {"method": "r²SCAN", "program": "our DFT code", "energy_above_hull_meV_per_atom": 83, "magnetic_order": "antiferromagnetic"}, "notes_on_the_results": {"notes": ["By Löwdin's projections in our DFT code, Pt's d orbitals hold 8.93 electrons, and dxy + dx²−y² − (dxz + dyz)/2 − dz² is −0.05, with z along the axis of Vzz. These counts move charge from anions to cations, so they compare only between sites with like neighbours, and to about 0.03 electron. A positive imbalance makes Vzz more positive, but uneven p orbitals, which aren't counted, often outweigh it.", "The gradient at Pt is what is left of large parts that cancel.", "The gradient at Ni is less sure than the known error says. In our repeats of gradients over 0.3 × 10²¹ V/m² that passed our other checks, our DFT code's and VASP's sizes differed by over a quarter at 17 of 48 sites of Ni, against 4% of the sites of most other elements.", "At Ni, Ru1 and Ru2, a coarser mesh of k-points may change the gradient by up to a quarter, or by 0.04 × 10²¹ V/m² where it is small.", "Where the asymmetry is near 1, Vzz's sign and axis say little.", "The remaining notes are on the crystal's structure and ground state.", "DFT often gives a metal weak moments that the real one lacks, so this one's may not be real."]}, "run_times": {"this_property": ["Our DFT code, r²SCAN single point with electric field gradients (16 atoms, 864 k-points, spin-polarised): 4.3 min on 16 vCPUs (Intel Xeon).", "Our DFT code, r²SCAN single point with electric field gradients on a coarser k-mesh as a check (16 atoms, 462 k-points, spin-polarised): 38 s on 16 vCPUs (Intel Xeon).", "Our DFT code, r²SCAN single point (16 atoms, 400 k-points, spin-polarised): 84 s on 16 vCPUs (Intel Xeon).", "Together these used 1.7 vCPU-hours."]}}